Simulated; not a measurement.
{"formula": "Hf4CoGa", "space_group": "P4/mcc", "property": "orbital make-up of the electronic states", "method": {"name": "r²SCAN, with Löwdin's projections of the states", "program": "our DFT code", "known_error": "In our tests on 61 crystals, our DFT code and VASP agreed within 0.05 eV on a centre and 1 point on a share nine times in ten, but another choice of orbitals often changes a share by 10 to 60% of itself, and typically moves a centre by 0.1 eV, or by 0.3 for an early metal's d and 0.7 for a metal's p."}, "notes": ["Our DFT code projects the states on free atoms' orbitals, made orthogonal by Löwdin's method, and our own script averages over energy, so counts and shares are approximate.", "A shell's centre is the mean energy of the middle 80% of its filled states, over all its element's atoms, and its marks are the means around their 10% and 90% points. Its count includes its share of the bonds, so a formally empty shell has one too.", "Energies are from the Fermi level, and states are counted down to −12 eV, or −17 for Hf 5d, Ga 4s and Ga 4p. A shell may have gaps between its marks, so its centre is a mean and needn't be a level. Weight in a distant band can pull a mark far out, and the centre too.", "Densities of states are of both spins, and are converged to about 5%, except beside narrow peaks and in dips. Those at the Fermi level are averaged over about 0.1 eV, so beside a steep edge they take in its tail.", "The rest of the states lies in shells that aren't named, such as most elements' outer s, or in no orbital, as between the atoms. Most metals' empty p shells aren't projected on, so their neighbours' counts and shares take in part of that weight.", "These states are calculated without spin–orbit coupling, which would split Hf 5d.", "The remaining notes are on the crystal's structure and ground state.", "r²SCAN puts the magnetic metals Cr, Fe and Co too low in energy beside many of their compounds, so one that has been made can seem unstable, most of all where that element is among its competing phases."], "caution": "The crystal's structure or ground state is in some doubt; see the notes after the results.", "structure": {"cell": {"a": 6.469, "c": 5.392}, "sites": [["Hf", "8m", 0.1504, 0.3221, 0], ["Co", "2a", 0, 0, 0.25], ["Ga", "2c", 0.5, 0.5, 0.25]], "relaxed_in": "r²SCAN", "starting_structure": "a calculated one from the Alexandria database"}, "values": {"filled_shells": {"Hf 5d": {"electrons_per_atom": 3.0, "centre_eV": -1.63, "lower_mark_eV": -4.1, "upper_mark_eV": -0.2}, "Co 3d": {"electrons_per_atom": 7.9, "centre_eV": -2.09, "lower_mark_eV": -3.1, "upper_mark_eV": -0.9}, "Ga 4s": {"electrons_per_atom": 1.1, "centre_eV": -6.61, "lower_mark_eV": -8.8, "upper_mark_eV": -2.6}, "Ga 4p": {"electrons_per_atom": 2.5, "centre_eV": -2.49, "lower_mark_eV": -6.3, "upper_mark_eV": -0.4}}, "states_at_the_fermi_level_per_eV_per_atom": 1.17, "mean_states_per_eV_per_atom_in_ranges_from_the_fermi_level": {"−1.5 to 0 eV": 1.14, "−0.3 to 0 eV": 1.21, "0 to 0.3 eV": 1.05, "0 to 1.5 eV": 0.8}, "shares_at_the_fermi_level_percent": {"Hf 5d": 73, "Co 3d": 11, "Ga 4p": 7, "Ga 4s": 1, "the rest": 9}, "states_at_the_fermi_level_per_eV_per_atom_of_its_element": {"Hf 5d": 1.28, "Co 3d": 0.78, "Ga 4s": 0.041, "Ga 4p": 0.48}}, "ground_state": {"method": "r²SCAN", "program": "our DFT code", "energy_above_hull_meV_per_atom": 51, "magnetic_order": "antiferromagnetic", "kind_of_order_is_decided_in_this_method": false}, "notes_on_the_results": {"notes": ["Within 1.5 eV of the Fermi level the density of states, per eV and atom and averaged over about 0.1 eV, is highest (1.36) at −1.45 eV. It stays above half of that from −2.98 to +0.72 eV, which reaches beyond those 1.5 eV. Within 1.5 eV of the Fermi level it is lowest (0.56) at +0.90 eV.", "The remaining notes are on the crystal's structure and ground state.", "The magnetic order is undecided, since the lowest states are too close to rank with confidence. DFT often gives a metal weak moments that the real one lacks, so this one's may not be real."]}, "run_times": {"this_property": ["Our DFT code, r²SCAN single point with density of states (24 atoms, 6×6×6 k-mesh, 10×10×10 k-mesh for the density of states, spin-polarised): 3.7 min on 16 vCPUs (AMD EPYC)."]}}